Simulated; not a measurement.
{"formula": "CsBaSbSe4", "space_group": "P2_1/m", "property": "Mössbauer parameters", "of": {"nucleus": "121Sb"}, "method": {"name": "r²SCAN+rVV10", "program": "dft", "known_error": "In our tests its isomer shifts missed 16 measured ones by 0.5 mm/s on average, and its quadrupole couplings missed 83 measured ones of various elements, three of them Sb's, by 10% in the median."}, "notes": ["The parameters are for atoms at rest. Velocities are for the γ ray of 37.13 keV. The coupling is eQVzz, for the ground level's tabulated quadrupole moment Q of −543 mb (Stone, IAEA, INDC(NDS)-0833, 2021).", "The isomer shift is against InSb, from the density at the nucleus by a straight line that is fitted to the measured shifts of 16 sites. In our tests that line put InSb itself at +0.47 mm/s, and not at zero. How well it ranks similar crystals hasn't been tested.", "Spin–orbit coupling is left out, which can move the gradients at and beside Sb. In our tests it moved some heavy elements' by next to nothing, and Bi's in Bi₂Se₃ by over half.", "The remaining notes are on the crystal's structure and ground state.", "The gap in r²SCAN+rVV10 is typically 20 to 30% too narrow, by our tests."], "values": {"sites": {"Sb": {"isomer_shift_mm_per_s": 1.87, "quadrupole_coupling_mm_per_s": -1.22, "Vzz_1e21_V_per_m2": 2.77, "asymmetry": 0.42, "Vzz_axis": "towards a neighbouring Se"}}}, "structure": {"cell": {"a": 7.375, "b": 7.349, "c": 9.814, "beta": 108.27}, "sites": [["Cs", "2e", 0.2216, 0.25, 0.4295], ["Ba", "2e", 0.2648, 0.25, 0.949], ["Sb", "2e", 0.6977, 0.25, 0.805], ["Se", "2e", 0.8847, 0.25, 0.065], ["Se", "2e", 0.9014, 0.25, 0.648], ["Se", "4f", 0.481, 0.5162, 0.7622]], "relaxed_in": "r²SCAN+rVV10", "starting_structure": "a calculated one from the Alexandria database"}, "ground_state": {"method": "r²SCAN+rVV10", "program": "dft", "energy_above_hull_meV_per_atom": 5, "magnetic_order": "none"}, "notes_on_the_results": {"notes": ["By Löwdin's projections, Sb's valence shell holds 1.39 s and 2.63 p electrons, of which the p orbital along the axis of Vzz holds 0.87 electrons, and the two across it 0.88 each on average. These counts move charge from anions to cations, so they compare only between sites with like neighbours, and to about 0.03 electron. In our tests an imbalance of under 0.2 electron followed the gradient poorly. In a few test crystals an s electron was worth about −19 mm/s of shift, and a p electron +1."]}, "run_times": {"this_property": ["r²SCAN+rVV10 single point with electric field gradients (14 atoms, 80 k-points): 27 s on 16 vCPUs (Intel Xeon).", "r²SCAN+rVV10 single point (14 atoms, 80 k-points): 24 s on 16 vCPUs (Intel Xeon).", "Together these used 14 vCPU-minutes."]}}